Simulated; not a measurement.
{"material": "amorphous Sb₁₉Si₁₈Te₆₃", "nominal_atomic_percent": {"Sb": 19.0, "Si": 18.0, "Te": 63.0}, "how_its_cells_were_made": "A learned potential (a NEP) cooled 6 melts of about 100 atoms (starting temperature 1200 K) at 0.7 K/ps, under 0.3 GPa, and another, PET-MAD, annealed them. VASP, in r²SCAN+rVV10 without spin, then relaxed each glass's atoms and volume at 0 K. The melts were cooled under a load, which was chosen to bring six trial glasses near their measured densities. So fast a quench leaves more disorder than a real glass has, and the composition may really crystallise or unmix.", "cell": "Number 2 of 6. One cell's values scatter about the glass's.", "atoms_in_the_cell": {"Sb": 20, "Si": 18, "Te": 64}, "structure": {"method": "A learned potential's quench, last relaxed in r²SCAN+rVV10 by our DFT code.", "cubic_cell_side_angstrom": 15.347, "positions_angstrom": {"Sb": [[15.0, 7.89, 5.89], [11.97, 5.09, 5.69], [13.57, 6.72, 13.24], [8.43, 5.55, 6.0], [0.52, 10.38, 14.53], [11.06, 15.2, 8.09], [1.89, 1.4, 6.91], [11.6, 9.84, 6.05], [4.54, 0.66, 0.86], [3.33, 13.01, 11.5], [1.87, 7.85, 10.66], [13.7, 11.21, 2.5], [14.84, 3.27, 0.0], [0.49, 7.11, 2.03], [3.79, 4.8, 15.26], [10.37, 12.8, 0.46], [15.06, 2.81, 10.85], [6.1, 14.1, 14.6], [14.18, 10.63, 8.96], [6.73, 6.92, 1.36]], "Si": [[1.96, 13.34, 2.25], [9.34, 1.49, 0.02], [10.19, 5.2, 13.32], [5.92, 14.88, 8.2], [7.99, 9.06, 4.78], [1.05, 14.21, 4.24], [5.78, 8.4, 4.76], [11.04, 3.98, 15.15], [13.76, 14.62, 11.13], [8.95, 8.8, 12.57], [2.43, 4.8, 8.76], [5.64, 10.51, 12.98], [4.45, 13.46, 5.27], [13.62, 15.16, 7.36], [10.06, 2.01, 5.43], [7.95, 10.81, 13.33], [6.02, 11.88, 6.08], [10.93, 11.89, 11.1]], "Te": [[8.17, 1.48, 13.13], [5.34, 8.06, 13.59], [5.2, 4.66, 2.34], [1.52, 4.4, 1.72], [0.22, 0.46, 12.46], [12.97, 5.16, 0.97], [10.96, 11.76, 2.99], [15.05, 13.83, 9.01], [11.73, 3.03, 3.8], [4.73, 9.76, 6.6], [8.27, 10.89, 0.46], [4.24, 11.89, 14.57], [3.88, 2.35, 13.96], [13.78, 14.11, 4.82], [11.83, 5.38, 11.4], [5.67, 6.02, 5.54], [4.15, 6.53, 9.19], [4.51, 13.16, 2.77], [5.0, 8.87, 2.39], [0.39, 4.75, 12.99], [9.0, 7.51, 3.05], [1.95, 14.98, 0.35], [14.57, 8.89, 11.83], [8.81, 12.86, 12.1], [9.91, 7.44, 14.52], [7.76, 2.91, 5.05], [13.25, 9.82, 0.09], [1.57, 10.88, 1.86], [14.02, 13.72, 0.92], [14.48, 2.15, 7.29], [11.14, 12.31, 8.62], [11.95, 0.89, 10.78], [2.13, 12.77, 6.0], [1.81, 7.88, 14.97], [10.76, 9.35, 10.93], [13.02, 12.56, 12.43], [7.81, 11.54, 4.31], [8.98, 3.67, 1.24], [11.83, 1.63, 14.7], [5.28, 0.39, 5.89], [8.91, 14.98, 1.64], [10.16, 14.87, 5.28], [8.96, 8.62, 7.02], [3.58, 14.48, 9.04], [2.8, 3.98, 6.42], [11.02, 2.99, 7.6], [8.15, 5.25, 8.87], [7.08, 7.41, 11.46], [12.68, 8.19, 8.06], [5.22, 14.95, 12.05], [13.32, 0.55, 2.55], [0.22, 5.96, 9.26], [12.88, 8.33, 3.94], [2.48, 2.72, 10.22], [4.85, 10.78, 10.64], [7.27, 12.77, 8.08], [7.9, 4.26, 12.65], [6.05, 3.54, 9.12], [14.34, 11.19, 6.19], [7.58, 1.15, 9.2], [2.05, 7.77, 4.21], [1.52, 9.73, 8.6], [14.72, 5.07, 5.38], [1.75, 1.24, 4.07]]}}, "density": {"method": "The volume that VASP's r²SCAN+rVV10 gave after the learned potential's quench.", "known_error": "It was about 4% under the measured density in 32 chalcogenide glasses and films.", "g_per_cm3": 5.1}, "thermal_conductivity": {"method": "Calculated by the harmonic theory of Allen and Feldman, in r²SCAN+rVV10 without spin, by our plane-wave PAW DFT code. That relaxed the cell's atoms again at its volume, to 0.003 eV/Å, and found its force constants by perturbation theory, at 300 eV and Γ. They were interpolated to 4×4×4 wavevectors, with the long-ranged forces of the Born charges. A mode's diffusivity sums its couplings to the others by the heat flux, and we gave that sum's delta function a Gaussian's standard deviation of 0.29 meV, which is four spacings of the lower half of the modes. The modes have Bose–Einstein statistics, and the structure is frozen at every temperature. Anharmonicity, the long free paths of sound waves, any electrons' heat and a film's interfaces are left out.", "known_error": "It usually reads low, and it failed its check on changes. For about 35 chalcogenide glasses and films at room temperature, it gave a median of about 0.75 of the measured value, and 0.6 to 1.15 for eight in ten. Most bulk selenides read about 0.7, as did Ge₂Sb₂Te₅, the best-measured film, while one laboratory's films and two Te-rich glasses mostly read high. It followed the changes among bulk Ge–Ga–Se glasses, but among like tellurides it did worse than assuming none. Other temperatures are unchecked, and many such glasses soften or crystallise below 600 K.", "at_300_k_w_per_m_k": 0.119, "along_x_y_and_z_at_300_k_w_per_m_k": [0.109, 0.139, 0.109], "by_temperature_w_per_m_k": {"100 K": 0.112, "150 K": 0.116, "200 K": 0.118, "250 K": 0.119, "300 K": 0.119, "400 K": 0.12, "500 K": 0.12, "600 K": 0.12}}, "dielectric_response": {"method": "Perturbation theory in r²SCAN+rVV10 by our DFT code, on one shifted k-point, with the ions' part from the harmonic modes at Γ. One soft mode can dominate that part in a cell.", "known_error": "These weren't checked against measurements, and defect levels in a quenched cell's gap can inflate them. In 99 chalcogenide cells the electronic constant was a median 6% above that of a method in VASP, and the static one 9%. In this cell, the program warned that the k-points may be too few for this response.", "electronic_dielectric_constant": 12.5, "static_dielectric_constant": 22.8, "mean_born_charges_e": {"Sb": 2.7, "Si": 1.77, "Te": -1.34}}, "run_times": ["r²SCAN+rVV10 relaxation, perturbation theory with a field and Allen–Feldman sums in our DFT code (102 atoms): 3,496 s on 16 vCPUs (Intel Xeon)."]}